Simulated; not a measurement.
{"formula": "MoRh4Pt7", "space_group": "P-1", "property": "electric field gradients and quadrupole couplings", "method": {"name": "r²SCAN", "program": "our DFT code", "known_error": "In our tests on 74 crystals, 83 quadrupole couplings of various elements lay typically 10% from the measured ones, and within 25% four times in five, though small ones can be far off."}, "notes": ["The gradients are for atoms at rest. Vzz is the tensor's principal value of largest size. A coupling is the size of eQVzz/h, for the isotope's tabulated quadrupole moment Q (Stone, IAEA, INDC(NDS)-0833, 2021). A site's number counts its element's sites in the structure's order. The gradients are calculated with harder PAW data than usual, which can change the gradients at elements other than Pt by about a tenth.", "Spin–orbit coupling is left out, which can move the gradients at and beside Pt. In our tests it moved some heavy elements' by next to nothing, and Bi's in Bi₂Se₃ by over half."], "caution": "Some of these results are doubtful; see the notes after them.", "structure": {"cell": {"a": 4.777, "b": 5.493, "c": 7.276, "alpha": 100.92, "beta": 108.99, "gamma": 90.03}, "sites": [["Mo", "1a", 0, 0, 0], ["Rh", "2i", 0.1685, 0.4137, 0.6626], ["Rh", "2i", 0.3333, 0.8341, 0.3288], ["Pt", "1c", 0, 0.5, 0], ["Pt", "2i", 0.1602, 0.9178, 0.6662], ["Pt", "2i", 0.3271, 0.3319, 0.3287], ["Pt", "2i", 0.4992, 0.7527, 1]], "relaxed_in": "r²SCAN", "starting_structure": "a calculated one from the Alexandria database"}, "values": {"sites": {"Mo": {"Vzz_1e21_V_per_m2": 0.96, "asymmetry": 0.61, "isotope": "95Mo", "quadrupole_coupling_size_MHz": 0.511, "highest_NQR_line_MHz": 0.144}, "Rh1": {"Vzz_1e21_V_per_m2": 1.57, "asymmetry": 0.7}, "Rh2": {"Vzz_1e21_V_per_m2": 1.52, "asymmetry": 0.87}}}, "ground_state": {"method": "r²SCAN", "program": "our DFT code", "energy_above_hull_meV_per_atom": 43, "magnetic_order": "none"}, "notes_on_the_results": {"notes": ["At Pt4, a coarser mesh of k-points changes the gradient by 18%.", "By Löwdin's projections, Pt1's d orbitals hold 8.92 electrons, and dxy + dx²−y² − (dxz + dyz)/2 − dz² is +0.10, with z along the axis of Vzz; Pt2's d orbitals hold 8.87 electrons, and dxy + dx²−y² − (dxz + dyz)/2 − dz² is +0.02, with z along the axis of Vzz; Pt3's d orbitals hold 8.88 electrons, and dxy + dx²−y² − (dxz + dyz)/2 − dz² is +0.03, with z along the axis of Vzz. These counts move charge from anions to cations, so they compare only between sites with like neighbours, and to about 0.03 electron. A positive imbalance makes Vzz more positive, but uneven p orbitals, which aren't counted, often outweigh it.", "The gradient at Pt1, Pt2, Pt3 and Pt4 is what is left of large parts that cancel. In our repeats of gradients over 0.3 × 10²¹ V/m² that passed our other checks, our DFT code's and VASP's sizes differed by over a quarter at 3 of 36 sites of Pd and 12 of 55 of Pt.", "At Mo, Rh1 and Rh2, a coarser mesh of k-points may change the gradient by up to a quarter, or by 0.04 × 10²¹ V/m² where it is small.", "Where the asymmetry is near 1, Vzz's sign and axis say little."]}, "run_times": {"this_property": ["Our DFT code, r²SCAN single point with electric field gradients, 2 runs (12 atoms, 800 eV cutoff): 80 s (540 k-points) and 1.9 min (1,056 k-points) on 16 vCPUs (AMD EPYC).", "Our DFT code, r²SCAN single point (12 atoms, 540 k-points): 47 s on 16 vCPUs (AMD EPYC).", "Together these used 64 vCPU-minutes."]}}